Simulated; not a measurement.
{"formula": "AgGaSiO4", "space_group": "I-4", "property": "Seebeck coefficient against doping and temperature", "of": {"carriers": "electrons"}, "method": {"name": "Boltzmann equation at a constant relaxation time, on HSE06's bands with spin–orbit coupling, as our own script fitted them to its levels and r²SCAN's", "program": "The DFT code and BoltzTraP2 26.3.1", "known_error": "In our only tests with gaps over 1 eV in r²SCAN, on three oxides and TiCoSb, whose gaps reach 2.2 eV, it fell short of all 14 measured coefficients, typically by a third."}, "notes": ["BoltzTraP2 interpolated the bands from 185 k-points that symmetry leaves distinct, and misses further points near the edges by about 1 meV.", "Each mass is that of one parabolic band with as many electrons and the same conductivity or Seebeck coefficient.", "The values without an axis are for grains of all orientations side by side.", "While one sign of carrier conducts, the coefficient depends on how the relaxation time changes with energy, and not on its length. The second set of values has scattering in proportion to the density of states, which in doped crystals missed measurements by more, nearly always falling short, and sometimes had the wrong sign.", "The highest power factor is sought among the dopings of 10¹⁷ to 10²¹ per cm³ that give the coefficient the carriers' own sign, and leave the Fermi level within 0.5 eV of the gap.", "Doping only moves the Fermi level in the static crystal's bands, which is crude at 10²¹ per cm³. Phonon drag and polarons are left out, and whether the crystal can be so doped or so heated isn't calculated.", "The remaining notes are on the crystal's structure and ground state.", "r²SCAN puts Cu's and Ag's filled d levels too high, so such a compound's gap is typically 0.8 to 1.5 eV too narrow, and can close."], "caution": "Some of these results are doubtful; see the notes after them.", "values": {"net_doping_per_cm3": [1e+18, 1e+19, 1e+20, 1e+21], "seebeck_coefficient_microvolt_per_K": {"300 K": [-379, -190, -57, null], "600 K": [-469, -274, -107, null], "900 K": [-522, -326, -146, null]}, "seebeck_coefficient_with_scattering_by_density_of_states_microvolt_per_K": {"300 K": [-330, -149, -36, null], "600 K": [-420, -228, -73, null], "900 K": [-473, -277, -105, null]}, "seebeck_coefficient_by_axis_microvolt_per_K": {"a": {"300 K": [-379, -190, -57, null], "600 K": [-469, -274, -107, null], "900 K": [-522, -326, -146, null]}, "c": {"300 K": [-378, -190, -57, null], "600 K": [-468, -274, -107, null], "900 K": [-522, -326, -146, null]}}, "conductivity_over_relaxation_time_1e18_per_ohm_m_s": {"300 K": [0.068, 0.67, 6.4, null], "600 K": [0.066, 0.66, 6.4, null], "900 K": [0.065, 0.64, 6.3, null]}, "conductivity_over_relaxation_time_by_axis_1e18_per_ohm_m_s": {"a": {"300 K": [0.069, 0.68, 6.5, null], "600 K": [0.067, 0.67, 6.4, null], "900 K": [0.065, 0.65, 6.3, null]}, "c": {"300 K": [0.066, 0.66, 6.3, null], "600 K": [0.065, 0.64, 6.2, null], "900 K": [0.063, 0.63, 6.1, null]}}, "fermi_level_above_the_conduction_band_bottom_eV": {"300 K": [-0.05, 0.02, 0.18, null], "600 K": [-0.15, -0.02, 0.17, null], "900 K": [-0.28, -0.09, 0.15, null]}, "conductivity_mass_in_electron_masses": {"300 K": [0.42, 0.42, 0.44, null], "600 K": [0.43, 0.43, 0.44, null], "900 K": [0.44, 0.44, 0.45, null]}, "seebeck_mass_in_electron_masses": {"300 K": [0.41, 0.41, 0.42, null], "600 K": [0.41, 0.41, 0.42, null], "900 K": [0.42, 0.42, 0.42, null]}, "highest_power_factor_over_relaxation_time_1e10_W_per_m_K2_s": {"300 K": 2.7, "600 K": 7.4, "900 K": 13}, "doping_at_that_power_factor_per_cm3": {"300 K": 2e+19, "600 K": 7e+19, "900 K": 1e+20}, "seebeck_coefficient_at_that_power_factor_microvolt_per_K": {"300 K": -131, "600 K": -132, "900 K": -134}, "gap_of_these_bands_eV": 3.52}, "structure": {"cell": {"a": 5.064, "c": 7.623}, "sites": [["Ag", "2a", 0, 0, 0], ["Ga", "2b", 0, 0, 0.5], ["Si", "2c", 0, 0.5, 0.25], ["O", "8g", 0.1366, 0.2705, 0.369]], "relaxed_in": "r²SCAN", "starting_structure": "a calculated one from the Alexandria database"}, "ground_state": {"method": "r²SCAN", "program": "dft", "energy_above_hull_meV_per_atom": 48, "magnetic_order": "none"}, "notes_on_the_results": {"notes": ["The bands are r²SCAN's, corrected by a fit to HSE06's own levels at 61 k-points. Near the edges the fit misses a point that is left out of it by about 1 meV, on average.", "The bands have a gap of 3.52 eV, against a gap of 2.20 eV in r²SCAN with spin–orbit coupling.", "Within 0.3 eV of their bottom, the conduction bands have minima at Γ (one valley).", "A null Seebeck coefficient at one doping is where the Fermi level would lie over 0.5 eV beyond the gap, which wasn't calculated."]}, "run_times": {"this_property": ["r²SCAN+SOC single point with band energies, 3 runs (7 atoms, 5×5×5 k-mesh): from 6 s (bands at 67 k-points) to 17 s (bands at 108 k-points) on 16 vCPUs, summing to 30 s.", "r²SCAN+SOC single point with band energies, 2 runs (7 atoms, 5×5×5 k-mesh): 22 s (bands at 14 k-points) and 24 s (bands at 21 k-points) on 4 vCPUs (Intel Xeon).", "Gaussian-process model of a hybrid's correction to the bands, 3 runs: 2 to 3 s each on 4 vCPUs (AMD EPYC), summing to 7 s.", "HSE06+SOC single point with band energies, 2 runs (7 atoms, 4×4×4 k-mesh, light settings): 44 s (bands at 20 k-points) and 90 s (bands at 27 k-points) on 16 vCPUs (Intel Xeon).", "BoltzTraP2, band interpolation and Boltzmann transport (7 atoms, 10 bands, 185 irreducible k-points): 9 s on 4 vCPUs (AMD EPYC).", "BoltzTraP2, band interpolation and search for valleys (7 atoms, 10 bands, 185 irreducible k-points): 5 s on 4 vCPUs (AMD EPYC).", "Together these used 48 vCPU-minutes."]}}